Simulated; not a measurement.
{"formula": "Ti2CoRh2CuAl2", "space_group": "P-4m2", "property": "magnetic moments under pressure", "method": {"name": "r²SCAN, from cells of slightly less and more volume with the shape and atoms relaxed, at 0 K", "program": "dft", "known_error": "In our tests of r²SCAN on three strongly magnetic metals, the net moment's fall with pressure was within 12% of the measured one in two of them, but three times too small in YFe₂, and in 29 crystals whose d ln m/d ln V was 1 or more, another meta-GGA found no magnetic order in half, and typically differed by a factor of two in the rest."}, "notes": ["The remaining notes are on the crystal's structure and ground state.", "r²SCAN puts the magnetic metals Cr, Fe and Co too low in energy beside many of their compounds, so one that has been made can seem unstable, most of all where that element is among its competing phases.", "r²SCAN can give a metal moments that are too large, or that the real one lacks, and can choose the wrong order."], "structure": {"cell": {"a": 4.245, "c": 6.03}, "sites": [["Ti", "2g", 0, 0.5, 0.2447], ["Co", "1a", 0, 0, 0], ["Rh", "1b", 0.5, 0.5, 0], ["Rh", "1d", 0, 0, 0.5], ["Cu", "1c", 0.5, 0.5, 0.5], ["Al", "2g", 0, 0.5, 0.7512]], "relaxed_in": "r²SCAN", "starting_structure": "a calculated one from the Open Quantum Materials Database"}, "values": {"log_moment_slope_with_log_volume": 1.17, "hydrostatic_bulk_modulus_GPa": 183}, "ground_state": {"method": "r²SCAN", "program": "dft", "energy_above_hull_meV_per_atom": 16, "magnetic_order": "antiferromagnetic"}, "notes_on_the_results": {"notes": ["With 2% less and more volume (steps of 0.02 in ln V), and the shape and atoms relaxed, in the same magnetic order, the pressure changes by +3.83 and −3.50 GPa, which is a bulk modulus of 183 GPa. Each 1% of volume changes a by 0.32% and c by 0.36%.", "The integral of the spin density's size, which is 0.25 μB per atom, changes by −2.36% when squeezed and by +2.32% when stretched, so d ln m/d ln V is 1.17."]}, "run_times": {"this_property": ["r²SCAN relaxation in a fixed cell, 5 runs (16 atoms, 392 k-points, spin-polarised): from 36 s (1 step) to 64 s (3 steps) on 16 vCPUs (AMD EPYC), summing to 4.3 min."]}}